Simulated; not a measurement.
{"case": "B in place of Si at the interface of SiO₂ on Si(001), rough model", "method": "The results below are calculated by density functional theory, and not measured. Each follows the name of its functional. The learned potential PET-MAD relaxed 281 starting structures. From its lowest and displacements of the best, r²SCAN in our DFT code (PAW, 500 eV, Gaussian smearing of 0.1 eV) relaxed 31 to 0.02 eV/Å on a shifted 3×3 k-mesh, and gave the listed sites' values on 6×6. The slab has a dipole correction. Its two ends are held, at the distance that PET-MAD's relaxation or else the clean cell gave, unless r²SCAN's stress across it was over 0.3 GPa and so reset that. HSE06, also in our DFT code, ran on the whole cell at r²SCAN's structures. Its value is its difference from r²SCAN on 3×3, added to r²SCAN's. Taking that on 2×2 instead moves the energies and shifts that are given by up to 0.07 eV. For 1 of HSE06's sites our DFT code warned that a state with a gap or unpaired electrons might lie lower, which wasn't pursued. For the lower density, only each region's lowest site, and any undistorted rival of a distorted one, were relaxed again by r²SCAN in a wider cell, with spin where they had it and values on 2×2. The meshes leave a change of under about 0.03 eV between the densities unresolved. A site has spin only where a moment is given. Nothing has spin–orbit coupling.", "check_against_measurements": "This method failed its check against measurements: at Si/SiO₂, r²SCAN missed six segregation energies from silicon's interior by 0.46 eV (root mean square), binding all five donors and acceptors 0.4 to 0.5 eV too weakly, and HSE06 did no better. Four energies that involve the oxide's interior put the dopant 2.5 to 4.6 eV too high there, and five potential steps missed measured changes in the band offset, mostly at unknown densities of dopant, by 1.06 eV, against 0.64 eV for guessing no change. No measurement tested the offsets themselves, which site is lowest, or any interface but SiO₂ on Si and on SiC.", "numerical_checks": "In 13 cases at insulators, r²SCAN single points in VASP came within 0.06 eV of our DFT code's for one segregation energy each and any shift, and a finer k-mesh moved those by up to 0.03 eV. A longer search found one lower site for that energy, of N by 0.18 eV, and a form of Se in Si that only a dense sheet can take.", "limits": "This is one ordered interface at 0 K, with one dopant atom in each cell. It has no steps, dislocations, vacancies, clusters or second phases, which can dominate a real sample, and nothing tests whether so much of the dopant would dissolve.", "interface": "Calculated figures here are r²SCAN's, unless another method is named. The slab has 30 Å of Si(001), at r²SCAN's lattice constant (a = 5.444 Å), under 14 Å of SiO₂. The oxide is one small network of SiO₄ tetrahedra, of about 2.2 g/cm³ on average, which stands in for the glass but repeats with the cell. The middle of its widest cage is about 3.2 Å from the nearest atom. No bond dangles, and hydrogen closes both outer faces. The cell has five Si atoms that bond both to O and to the semiconductor, with which they are counted. They lie over 3.6 Å of height, and of them one has one O neighbour, one has two O neighbours and three have three O neighbours. Three O atoms each bridge two of them. It is from 256 networks that were annealed by switching bonds under a model of springs. Of the denser ones with this bonding, the learned potential PET-MAD picked and annealed four of low energy, and r²SCAN's energies chose among those. It is metastable, as PET-MAD puts a network with another bonding at least 1 eV a cell lower. A real interface has many local structures, and this is only one. It was relaxed in r²SCAN with its top free, and its outer atoms at both ends are held from then on. Two dozen coolings of 3 ps with PET-MAD, which began at 700 to 1900 K, all returned to it.", "definitions": "The segregation energy is that of the cell with B on the lowest site found at the interface, less that with it on the lowest found in one side's interior, both in place of Si. It is negative where the dopant prefers the interface, which reaches from about 4.1 Å under the boundary to 3.4 Å over it. The boundary is the height at which Si, below, meets SiO₂. The energies in sites count from that lowest site at the interface. Every cell is neutral and has one dopant, so in an interior too the dopants form a sheet. Its carriers can pass to the other side, 1 to 2 nm away, so that reference isn't a bulk crystal's at a set Fermi level. The shift, or potential step, is the rise that the dopant gives to the bands of SiO₂ against those of Si, from the electrostatic potential at each side's deep atoms. B was also tried in place of O or as an interstitial, with DFT only where the potential put that near the lowest. Sites that replace different atoms are compared at the chemical potentials that the crystals Si and SiO₂ set, which is the oxygen-poor limit, with silica or germania in the quartz form.", "warnings": ["Some of these results are doubtful; see the notes after them."], "dopant_density_in_1e14_per_cm2": 1.69, "segregation_energy_eV": {"from the interior of Si": {"r2SCAN": -0.02, "HSE06": 0.02}, "from the interior of SiO₂": {"r2SCAN": null, "HSE06": null}}, "potential_step_eV": {"r2SCAN": 0.8, "HSE06": 0.78}, "lowest_site_at_the_interface": {"relaxed_in": "r2SCAN", "place": "the second atomic layer of Si", "sort": "in place of Si", "height_over_the_boundary_A": -2.5, "neighbours": "4 Si at 2.06 to 2.11 Å", "replaces_atom": 5}, "partition_energy_eV": {"inside SiO₂ less inside Si": {"r2SCAN": null, "HSE06": null}}, "at_a_lower_density_in_r2SCAN": {"dopant_density_in_1e14_per_cm2": 0.42, "segregation_energy_eV": {"from the interior of Si": -0.07, "from the interior of SiO₂": null}, "potential_step_eV": 0.46, "neighbours_at_the_interface": "4 Si at 2.01 to 2.12 Å"}, "sites": [{"relaxed_in": "r2SCAN", "place": "the interior of Si", "sort": "in place of Si", "height_over_the_boundary_A": -13.3, "neighbours": "4 Si at 2.09 Å", "replaces_atom": 37, "counts_as_the_interface": false, "energy_eV": {"r2SCAN": 0.02, "HSE06": -0.02}}, {"relaxed_in": "r2SCAN", "place": "the sixth atomic layer of Si", "sort": "in place of Si", "height_over_the_boundary_A": -7.9, "neighbours": "4 Si at 2.08 to 2.10 Å", "replaces_atom": 23, "counts_as_the_interface": false, "energy_eV": {"r2SCAN": 0.03}, "raises_the_upper_ends_levels_against_the_lowers_by_eV": {"r2SCAN": 0.35}}, {"relaxed_in": "r2SCAN", "place": "the third atomic layer of Si", "sort": "in place of Si", "height_over_the_boundary_A": -3.9, "neighbours": "4 Si at 2.07 to 2.09 Å", "replaces_atom": 9, "counts_as_the_interface": true, "energy_eV": {"r2SCAN": 0.09}, "potential_step_eV": {"r2SCAN": 0.57}}, {"relaxed_in": "r2SCAN", "place": "the third atomic layer of Si", "sort": "in place of Si", "height_over_the_boundary_A": -3.8, "neighbours": "4 Si at 2.09 to 2.10 Å", "replaces_atom": 10, "counts_as_the_interface": true, "energy_eV": {"r2SCAN": 0.24}, "potential_step_eV": {"r2SCAN": 0.6}}, {"relaxed_in": "r2SCAN", "place": "the second atomic layer of Si", "sort": "in place of Si", "height_over_the_boundary_A": -2.5, "neighbours": "4 Si at 2.06 to 2.11 Å", "replaces_atom": 5, "counts_as_the_interface": true, "energy_eV": {"r2SCAN": 0.0, "HSE06": 0.0}, "potential_step_eV": {"r2SCAN": 0.8, "HSE06": 0.78}}, {"relaxed_in": "r2SCAN", "place": "the second atomic layer of Si", "sort": "in place of Si", "height_over_the_boundary_A": -0.9, "neighbours": "4 Si at 2.03 to 2.10 Å", "replaces_atom": 97, "counts_as_the_interface": true, "energy_eV": {"r2SCAN": 0.06, "HSE06": 0.07}, "potential_step_eV": {"r2SCAN": 1.07, "HSE06": 1.02}}, {"relaxed_in": "r2SCAN", "place": "the first atomic layer of Si", "sort": "in place of Si", "height_over_the_boundary_A": 1.9, "neighbours": "3 O at 1.36 to 1.38 Å", "replaces_atom": 2, "moved_off_that_site_A": 0.9, "moment_muB": {"r2SCAN": 1.0}, "counts_as_the_interface": true, "energy_eV": {"r2SCAN": 0.36}, "potential_step_eV": {"r2SCAN": -0.16}}, {"relaxed_in": "r2SCAN", "place": "the interior of SiO₂", "sort": "in place of Si", "height_over_the_boundary_A": 7.6, "neighbours": "4 O at 1.45 to 1.49 Å", "replaces_atom": 100, "moment_muB": {"r2SCAN": 0.7}, "counts_as_the_interface": false, "energy_eV": {"r2SCAN": 3.26}, "raises_the_upper_ends_levels_against_the_lowers_by_eV": {"r2SCAN": 2.37}}, {"relaxed_in": "r2SCAN", "place": "the interior of SiO₂", "sort": "as an interstitial", "height_over_the_boundary_A": 7.7, "neighbours": "1 O at 1.32 Å and 1 Si at 1.96 Å", "largest_move_of_another_atom_A": 0.9, "moment_muB": {"r2SCAN": 1.0}, "counts_as_the_interface": false, "energy_eV": {"r2SCAN": 2.86}}, {"relaxed_in": "r2SCAN", "place": "the interior of SiO₂", "sort": "in place of O", "height_over_the_boundary_A": 8.3, "neighbours": "1 O at 1.69 Å and 2 Si at 1.97 to 1.98 Å", "replaces_atom": 124, "moved_off_that_site_A": 1.0, "largest_move_of_another_atom_A": 0.7, "moment_muB": {"r2SCAN": 1.0}, "counts_as_the_interface": false, "energy_eV": {"r2SCAN": 2.81}, "raises_the_upper_ends_levels_against_the_lowers_by_eV": {"r2SCAN": 0.63}}, {"relaxed_in": "r2SCAN", "place": "the interior of SiO₂", "sort": "in place of Si", "height_over_the_boundary_A": 8.5, "neighbours": "4 O at 1.42 to 1.49 Å", "replaces_atom": 108, "moment_muB": {"r2SCAN": 0.7}, "counts_as_the_interface": false, "energy_eV": {"r2SCAN": 3.39}, "raises_the_upper_ends_levels_against_the_lowers_by_eV": {"r2SCAN": 2.45}}], "change_in_an_electrons_potential_energy": {"about": "In r²SCAN, with the dopant on that lowest site: the median over the other atoms in slices of 4 Å, against the deep atoms of Si.", "height_over_the_boundary_A": [-29, -26, -21, -17, -14, -11, -6, -2, 2, 6, 10, 13], "eV": [-0.01, -0.01, 0.0, 0.02, 0.05, 0.12, 0.34, 0.6, 0.81, 0.8, 0.8, 0.8]}, "why_null": ["For r²SCAN's segregation energy from SiO₂, HSE06's segregation energy from SiO₂, r²SCAN's partition energy, HSE06's partition energy and the lower density's energy from SiO₂: inside SiO₂ the dopant trades charge with Si, so that its energy there is largely that of charging the slab, and depends on its depth."], "structures": {"about": "Cartesian positions in Å, both relaxed in r²SCAN. The doped one has the lowest site at the interface, and began from PET-MAD's relaxed structure. Atoms count from 1.", "cell": [[7.6995, 0.0, 0.0], [0.0, 7.6995, 0.0], [0.0, 0.0, 58.3176]], "boundary_z": 37.05, "held_atoms": [81, 82, 83, 84, 85, 86, 87, 88, 89, 90, 91, 92, 93, 94, 95, 96, 109, 110, 112, 116, 117, 118, 119, 129, 134, 142, 144, 146, 157], "clean": ["Si 6.149 6.860 42.701", "Si 4.092 1.132 38.135", "Si 6.162 5.163 36.612", "Si 3.334 7.325 49.891", "Si 5.597 1.991 34.563", "Si 5.263 5.739 34.473", "Si 1.833 2.012 34.747", "Si 2.822 5.720 34.547", "Si 5.727 3.859 33.147", "Si 5.732 0.011 33.292", "Si 1.974 0.002 33.460", "Si 2.034 3.858 33.271", "Si 3.842 3.799 31.778", "Si 3.814 0.033 31.926", "Si 0.045 7.668 32.045", "Si 0.057 3.883 31.957", "Si 3.849 1.878 30.475", "Si 3.818 5.799 30.550", "Si 0.047 1.904 30.647", "Si 0.009 5.797 30.594", "Si 5.833 1.898 29.226", "Si 5.777 5.790 29.229", "Si 1.901 1.903 29.181", "Si 1.905 5.791 29.191", "Si 5.793 3.845 27.881", "Si 5.802 7.693 27.841", "Si 1.910 7.694 27.813", "Si 1.913 3.849 27.850", "Si 3.860 3.843 26.513", "Si 3.862 7.701 26.491", "Si 7.698 7.688 26.452", "Si 7.695 3.851 26.484", "Si 3.856 1.927 25.133", "Si 3.861 5.767 25.140", "Si 7.697 1.928 25.117", "Si 0.000 5.762 25.106", "Si 5.773 1.926 23.759", "Si 5.772 5.767 23.757", "Si 1.931 1.926 23.768", "Si 1.938 5.767 23.767", "Si 5.773 3.846 22.394", "Si 5.774 7.697 22.403", "Si 1.931 7.697 22.409", "Si 1.933 3.846 22.400", "Si 3.851 3.846 21.033", "Si 3.851 7.698 21.040", "Si 0.004 7.697 21.047", "Si 0.004 3.848 21.042", "Si 3.851 1.921 19.675", "Si 3.851 5.774 19.677", "Si 0.004 1.921 19.682", "Si 0.003 5.774 19.682", "Si 5.779 1.922 18.319", "Si 5.778 5.774 18.319", "Si 1.925 1.922 18.317", "Si 1.926 5.774 18.317", "Si 5.777 3.848 16.959", "Si 5.777 7.698 16.956", "Si 1.925 7.698 16.955", "Si 1.926 3.848 16.957", "Si 3.852 3.848 15.597", "Si 3.852 7.698 15.596", "Si 0.001 7.698 15.594", "Si 0.001 3.849 15.596", "Si 3.851 1.924 14.235", "Si 3.851 5.773 14.235", "Si 0.001 1.924 14.234", "Si 0.001 5.773 14.234", "Si 5.775 1.924 12.873", "Si 5.775 5.774 12.873", "Si 1.926 1.924 12.874", "Si 1.926 5.774 12.874", "Si 5.775 3.849 11.513", "Si 5.775 7.699 11.513", "Si 1.926 7.699 11.514", "Si 1.926 3.849 11.513", "Si 3.850 3.850 10.153", "Si 3.850 7.699 10.154", "Si 0.001 7.699 10.154", "Si 0.001 3.850 10.154", "Si 3.850 1.925 8.796", "Si 3.850 5.775 8.796", "Si 0.000 1.925 8.796", "Si 0.000 5.775 8.796", "Si 5.775 1.925 7.435", "Si 5.775 5.775 7.435", "Si 1.925 1.925 7.435", "Si 1.925 5.775 7.435", "H 5.775 0.771 6.500", "H 5.775 3.079 6.500", "H 5.775 6.929 6.500", "H 5.775 4.621 6.500", "H 1.925 3.079 6.500", "H 1.925 0.771 6.500", "H 1.925 4.621 6.500", "H 1.925 6.929 6.500", "Si 3.766 2.216 36.058", "Si 3.340 4.302 37.061", "Si 6.926 4.213 41.333", "Si 2.335 1.243 44.750", "Si 1.816 4.407 39.755", "Si 4.218 2.984 40.707", "Si 0.053 5.374 47.595", "Si 1.812 7.519 39.680", "Si 6.989 0.030 38.036", "Si 2.625 6.839 46.898", "Si 3.586 0.515 42.098", "Si 5.014 2.665 45.498", "Si 6.096 1.092 50.605", "Si 7.392 6.054 50.669", "Si 7.270 1.867 43.464", "Si 4.729 4.573 50.382", "Si 6.166 2.924 48.227", "Si 7.448 2.336 35.909", "Si 5.402 5.816 45.627", "H 2.227 0.059 50.742", "H 6.005 2.037 51.720", "H 0.841 5.575 51.435", "H 4.128 3.578 51.271", "O 7.110 0.464 42.672", "O 7.122 6.288 37.299", "O 4.747 7.099 41.891", "O 7.127 3.837 36.520", "O 4.017 6.370 46.234", "O 2.539 5.413 36.153", "O 2.925 7.490 48.341", "O 0.271 4.074 40.093", "O 3.469 2.308 45.194", "O 4.629 0.529 50.229", "O 2.953 0.335 43.561", "O 5.772 6.526 44.234", "O 4.810 4.898 37.526", "O 4.326 2.253 39.278", "O 7.079 7.593 51.063", "O 5.421 4.039 40.789", "O 7.002 5.681 42.003", "O 5.220 4.247 45.345", "O 2.773 3.683 40.831", "O 2.720 0.317 38.433", "O 5.402 0.180 38.307", "O 1.549 5.625 47.022", "O 6.104 5.133 51.039", "O 5.092 3.919 48.937", "O 7.682 6.012 49.077", "O 2.368 0.521 41.026", "O 3.662 5.763 50.172", "O 6.621 6.068 46.665", "O 4.331 1.952 41.946", "O 5.408 2.199 47.000", "O 0.238 0.073 39.360", "O 1.955 0.280 45.980", "O 6.022 1.935 44.482", "O 7.434 3.784 47.684", "O 2.292 3.975 38.267", "O 0.981 1.962 44.255", "O 2.066 5.969 39.906", "O 6.701 1.834 49.291", "O 7.509 1.254 37.124", "O 7.266 3.097 42.432"], "doped": ["Si 6.157 6.863 42.702", "Si 4.094 1.165 38.103", "Si 6.079 5.118 36.699", "Si 3.334 7.325 49.889", "B 5.564 2.041 34.643", "Si 5.224 5.782 34.563", "Si 1.791 2.021 34.844", "Si 2.780 5.730 34.631", "Si 5.690 3.713 33.433", "Si 5.699 0.244 33.594", "Si 1.940 0.028 33.571", "Si 1.989 3.852 33.370", "Si 3.850 3.797 31.958", "Si 3.825 0.075 32.116", "Si -0.048 7.714 32.237", "Si -0.035 3.883 32.133", "Si 3.847 1.892 30.640", "Si 3.848 5.820 30.764", "Si 0.021 1.920 30.812", "Si -0.041 5.822 30.805", "Si 5.819 1.915 29.382", "Si 5.765 5.808 29.397", "Si 1.883 1.925 29.362", "Si 1.890 5.810 29.431", "Si 5.785 3.865 28.050", "Si 5.794 7.707 28.009", "Si 1.911 7.699 28.018", "Si 1.910 3.882 28.052", "Si 3.846 3.866 26.695", "Si 3.848 7.711 26.672", "Si 7.701 7.699 26.640", "Si 7.696 3.873 26.671", "Si 3.846 1.943 25.319", "Si 3.854 5.781 25.313", "Si 7.702 1.943 25.306", "Si 0.003 5.778 25.285", "Si 5.771 1.940 23.950", "Si 5.770 5.782 23.938", "Si 1.928 1.940 23.945", "Si 1.934 5.780 23.939", "Si 5.774 3.857 22.576", "Si 5.774 7.713 22.584", "Si 1.930 7.711 22.583", "Si 1.931 3.858 22.574", "Si 3.852 3.856 21.210", "Si 3.851 7.710 21.216", "Si 0.001 7.709 21.222", "Si 0.001 3.857 21.216", "Si 3.852 1.931 19.848", "Si 3.852 5.784 19.852", "Si 0.002 1.932 19.854", "Si 0.001 5.784 19.856", "Si 5.778 1.930 18.488", "Si 5.777 5.782 18.490", "Si 1.926 1.931 18.488", "Si 1.926 5.782 18.491", "Si 5.777 3.856 17.127", "Si 5.777 7.705 17.125", "Si 1.926 7.705 17.125", "Si 1.926 3.857 17.127", "Si 3.851 3.855 15.764", "Si 3.851 7.704 15.763", "Si 0.002 7.704 15.762", "Si 0.001 3.855 15.763", "Si 3.851 1.929 14.401", "Si 3.851 5.779 14.400", "Si 0.001 1.929 14.400", "Si 0.001 5.779 14.399", "Si 5.775 1.928 13.037", "Si 5.775 5.777 13.037", "Si 1.926 1.928 13.037", "Si 1.926 5.777 13.037", "Si 5.775 3.852 11.675", "Si 5.775 7.702 11.675", "Si 1.926 7.702 11.675", "Si 1.926 3.852 11.674", "Si 3.850 3.850 10.313", "Si 3.850 7.700 10.313", "Si 0.001 7.700 10.313", "Si 0.001 3.850 10.313", "Si 3.850 1.925 8.953", "Si 3.850 5.775 8.953", "Si 0.000 1.925 8.953", "Si 0.000 5.775 8.953", "Si 5.775 1.925 7.592", "Si 5.775 5.775 7.592", "Si 1.925 1.925 7.592", "Si 1.925 5.775 7.592", "H 5.775 0.771 6.658", "H 5.775 3.079 6.658", "H 5.775 6.929 6.658", "H 5.775 4.621 6.658", "H 1.925 3.079 6.658", "H 1.925 0.771 6.658", "H 1.925 4.621 6.658", "H 1.925 6.929 6.658", "Si 3.925 2.209 35.967", "Si 3.304 4.223 37.061", "Si 6.931 4.216 41.338", "Si 2.343 1.232 44.733", "Si 1.790 4.384 39.669", "Si 4.209 3.007 40.676", "Si 0.059 5.372 47.596", "Si 1.793 7.525 39.584", "Si 6.908 -0.014 38.047", "Si 2.632 6.835 46.897", "Si 3.571 0.490 42.061", "Si 5.019 2.663 45.492", "Si 6.096 1.092 50.605", "Si 7.392 6.054 50.669", "Si 7.281 1.868 43.463", "Si 4.729 4.573 50.382", "Si 6.167 2.924 48.226", "Si 7.215 2.289 35.852", "Si 5.409 5.813 45.624", "H 2.227 0.059 50.742", "H 6.005 2.037 51.720", "H 0.841 5.575 51.435", "H 4.128 3.578 51.271", "O 7.119 0.466 42.671", "O 7.067 6.201 37.404", "O 4.762 7.100 41.885", "O 6.996 3.765 36.558", "O 4.027 6.364 46.240", "O 2.485 5.381 36.218", "O 2.926 7.492 48.339", "O 0.261 4.080 40.088", "O 3.480 2.293 45.179", "O 4.629 0.529 50.229", "O 2.935 0.330 43.528", "O 5.774 6.529 44.233", "O 4.727 4.864 37.608", "O 4.356 2.286 39.246", "O 7.079 7.593 51.063", "O 5.422 4.044 40.813", "O 7.016 5.684 42.007", "O 5.221 4.246 45.338", "O 2.782 3.752 40.774", "O 2.664 0.444 38.367", "O 5.330 0.127 38.366", "O 1.556 5.621 47.026", "O 6.104 5.133 51.039", "O 5.092 3.918 48.937", "O 7.682 6.012 49.077", "O 2.365 0.404 40.980", "O 3.662 5.763 50.172", "O 6.631 6.063 46.660", "O 4.266 1.949 41.897", "O 5.411 2.201 46.996", "O 0.213 0.123 39.322", "O 1.967 0.267 45.963", "O 6.028 1.937 44.475", "O 7.438 3.782 47.687", "O 2.230 3.801 38.218", "O 0.987 1.962 44.259", "O 2.039 5.955 39.614", "O 6.701 1.834 49.291", "O 7.319 1.146 37.006", "O 7.282 3.097 42.431"]}, "notes_on_the_results": {"warnings": ["In r²SCAN a site in the third atomic layer of Si is only 0.09 eV over the interface's lowest and gives a shift of +0.57 eV, so the shift hangs on which is taken.", "In r²SCAN a site in the second atomic layer of Si is only 0.06 eV over the interface's lowest and gives a shift of +1.07 eV, so the shift hangs on which is taken.", "The doped cell has a partly filled band. So its step includes the band bending in Si by any carriers that balance the dopant's charge, and isn't a change in the band offset."]}, "run_times": ["r²SCAN relaxation in our DFT code, 41 runs (159 to 160 atoms): 97 to 1,308 s each on 16 vCPUs (AMD EPYC).", "search of the dopant's sites with the learned potential PET-MAD (159 atoms): 596 s on 16 vCPUs (Intel Xeon).", "r²SCAN single point in our DFT code, 22 runs (2 to 159 atoms): 4 to 275 s each on 16 vCPUs (AMD EPYC).", "r²SCAN single point in our DFT code, 8 runs (159 to 636 atoms): 110 to 516 s each on 32 vCPUs (AMD EPYC).", "HSE06 single point in our DFT code, 8 runs (159 atoms): 96 to 334 s each on 16 vCPUs (AMD EPYC).", "r²SCAN relaxation in our DFT code, 3 runs (636 atoms): 305 to 2,197 s each on 60 vCPUs (Intel Xeon).", "r²SCAN band edges of a bulk crystal in our DFT code, 2 runs (2 atoms): 4 to 5 s each on 16 vCPUs (AMD EPYC).", "HSE06 band edges of a bulk crystal in our DFT code (2 atoms): 6 s on 16 vCPUs (AMD EPYC)."]}